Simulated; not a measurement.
{"formula": "HoSb", "space_group": "Fm-3m", "property": "band gap", "method": {"name": "HSE06, without phonons or spin–orbit coupling", "program": "our DFT code", "known_error": "In our tests HSE06 closed several narrow gaps, of up to 0.3 eV, and an optical one of 0.75 eV. A zero can also be false where the real crystal has a lower symmetry."}, "notes": ["The remaining notes are on the crystal's structure and ground state.", "Ho is calculated as trivalent, with its 4f electrons held in the core, so their moment and levels are left out. Its PAW file is pslibrary's, regenerated with an added f projector that was set by agreement with VASP.", "The ground state's values with spin–orbit coupling are our DFT code's without it, plus the changes that VASP finds in r²SCAN, since our DFT code can't add it with our PAW files that hold 4f electrons in the core."], "values": {"band_gap_eV": 0.0}, "structure": {"cell": {"a": 6.131}, "sites": [["Ho", "4a", 0, 0, 0], ["Sb", "4b", 0.5, 0.5, 0.5]], "relaxed_in": "r²SCAN+rVV10", "starting_structure": "a measured one from the Crystallography Open Database"}, "ground_state": {"method": "r²SCAN+rVV10", "program": "our DFT code", "energy_above_hull_meV_per_atom": 0, "band_gap_eV": 0.0, "band_gap_with_spin_orbit_eV": 0.0, "magnetic_order_without_4f_moments": "none"}, "run_times": {"this_property": ["Our DFT code, HSE06 single point (2 atoms, 6×6×6 k-mesh): 6 s on 16 vCPUs (AMD EPYC)."]}}